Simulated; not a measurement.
{"formula": "Ba6GeP2", "space_group": "C2/m", "property": "Bader charges", "method": {"name": "r²SCAN+rVV10, with Bader's analysis of the density", "program": "our DFT code", "known_error": "In our tests on over 100 crystals, our DFT code's and VASP's mean charges of an element differed by 0.01 e in the median, and by about 0.3 e at most, in perchlorates, where our DFT code's match a calculation with all the electrons."}, "notes": ["Sites are numbered by element in the order of the structure's list, and are given only where an element's atoms differ by 0.05 e or more.", "A Bader charge is not an oxidation state: in a salt it's usually smaller, and in an alloy it also counts how the atoms share the space.", "Our own script averages the atoms' charges, and gives any maximum of the density on a bond between two like atoms of a non-metal or metalloid to those atoms.", "Electrons between the atoms, as in an electride, count as an atom's unless the density has a maximum there."], "caution": "The crystal's structure or ground state is in some doubt; see the notes after the results.", "values": {"mean_charges_e": {"Ba": 1.03, "Ge": -2.28, "P": -1.96}, "charges_of_unlike_sites_e": {"Ba1": 1.14, "Ba2": 1.25, "Ba3": 0.71}, "mean_basin_volumes_Å3": {"Ba": 43.4, "Ge": 62.2, "P": 49.4}}, "structure": {"cell": {"a": 16.052, "b": 5.952, "c": 10.752, "beta": 124.94}, "sites": [["Ba", "4i", 0.0401, 0, 0.7179], ["Ba", "4i", 0.2497, 0, 0.3591], ["Ba", "4i", 0.3605, 0, 0.9291], ["Ge", "2a", 0, 0, 0], ["P", "4i", 0.1752, 0, 0.5851]], "relaxed_in": "r²SCAN+rVV10", "starting_structure": "a calculated one from the Alexandria database"}, "ground_state": {"method": "r²SCAN+rVV10", "program": "our DFT code", "energy_above_hull_meV_per_atom": 109, "magnetic_order": "ferromagnetic", "kind_of_order_is_decided_in_this_method": false}, "notes_on_the_results": {"notes": ["The remaining notes are on the crystal's structure and ground state.", "The magnetic order is undecided, since a rougher run with opposed spins, which are slight within the atomic spheres, ended near or below parallel spins and wasn't followed up. DFT often gives a metal weak moments that the real one lacks, so this one's may not be real."]}, "run_times": {"this_property": ["Our DFT code, r²SCAN+rVV10 single point with Bader charges (9 atoms, 240 k-points, spin-polarised): 60 s on 16 vCPUs (AMD EPYC)."]}}